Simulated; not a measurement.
{"formula": "Ca2CoIrO6", "space_group": "P2_1/c", "property": "surface energy and band edges", "of": {"face": "(0 1 0)", "termination": "O, with O at 0.54 Å beneath it as cut", "pattern": "2 of 2 that end so"}, "method": {"name": "r²SCAN+U (U = 2.3 eV on Co) on a slab, with HSE06 for the band edges that are marked so", "program": "dft", "known_error": "Magnets with a gap are untested, and on ten faces of other crystals ionisation energies were on average 0.8 eV too low in r²SCAN and 0.4 eV off in HSE06, and up to 1.7 and 1.1 too low. No slab in those tests had a U."}, "notes": ["The slab was started in the crystal's magnetic order, and no other was tried at the face.", "The band edges are the crystal's own, and leave out the face's states in the gap.", "The moments are sizes, for each element's outermost atoms, however deep those lie. Each is within a sphere whose radius is about 0.4 of its atom's shortest bond, so a change in that bond at the face changes the value by that alone.", "The cut isn't flat, but goes round some atoms.", "The cut breaks 19.4 Ca–O (2.34 to 2.71 Å) and 9.7 Co–O (2.07 to 2.09 Å) bonds per nm², for the two new faces together.", "The slab is bare and stoichiometric. A learned potential (PET-OMat) chose its cut and starting positions, from which r²SCAN+U relaxed it, with its middle held. A reconstruction may have been missed.", "The remaining notes are on the crystal's structure and ground state.", "With spin–orbit coupling a gap in r²SCAN+U is usually too narrow, so it needn't be nearer the real one than the gap without.", "The magnetic orders were compared without spin–orbit coupling, which is strong on Ir, and can change which is lowest.", "r²SCAN+U can choose the wrong magnetic order, or give one to a crystal that really has none."], "caution": "Some of these results are doubtful; see the notes after them.", "values": {"surface_energy_J_per_m2": 1.21, "ionisation_energy_eV": 6.25, "electron_affinity_eV": 5.49, "ionisation_energy_hse06_eV": 6.81, "electron_affinity_hse06_eV": 5.31, "gap_at_face_eV": 0.29, "filled_surface_states_above_valence_top_eV": 0.47, "tensile_surface_stress_averaged_over_directions_N_per_m": 0.3, "outer_atoms_move_out_from_slab_middle_A": {"O": -0.11}, "moment_within_spheres_of_topmost_atoms_μB": {"Co": 2.44, "Ir": 0.95}, "their_moment_within_spheres_in_the_crystal_μB": {"Co": 2.6, "Ir": 1.1}}, "structure": {"cell": {"a": 5.358, "b": 5.574, "c": 9.347, "beta": 124.7}, "sites": [["Ca", "4e", 0.2328, 0.0605, 0.7482], ["Co", "2a", 0, 0, 0], ["Ir", "2d", 0.5, 0, 0.5], ["O", "4e", 0.1616, 0.1919, 0.4542], ["O", "4e", 0.2612, 0.7111, 0.4482], ["O", "4e", 0.3517, 0.0298, 0.2575]], "relaxed_in": "r²SCAN+U (U = 2.3 eV on Co)", "starting_structure": "a calculated one from the Materials Project", "slab": {"atoms": 120, "thickness_A": 16.7, "surface_cell": {"a": 9.35, "b": 9.39, "gamma": 110.2}}}, "ground_state": {"method": "r²SCAN+U", "program": "dft", "energy_above_hull_meV_per_atom": 7, "magnetic_order": "antiferromagnetic"}, "notes_on_the_results": {"notes": ["In HSE06 the crystal and the slab may have their open shells in different states, so its band edges are less sure.", "In the slab's middle, the orbitals that have a U started from the crystal's own filling. Near its faces they went on from a thinner slab's, which had started from that too. The free atoms were slightly shaken. Some or all of the outer Co ions ended in another filling than the crystal's. The outer ions' other fillings weren't searched, and one may lie lower.", "The values leave out spin–orbit coupling, which takes the crystal's gap from 0.76 to 0.60 eV, and can move both band edges.", "Another cut of this face gives 1.2 J/m².", "The remaining notes are on the crystal's structure and ground state.", "In its magnetic order, a distortion shifts atoms by up to 0.02 Å, which is averaged out in the structure that is given.", "The ground state's band edges weren't searched for again with spin–orbit coupling, so its gap with that may be too wide.", "The crystal has moments on Ir, which has no U, and in our tests on such compounds the gap in r²SCAN+U was typically a third of HSE06's."]}, "run_times": {"this_property": ["The learned potential PET-OMat, first guess at the structure, which DFT may not use (40 atoms): 10 s on 4 vCPUs (AMD EPYC).", "The learned potential PET-OMat, screening and relaxations of candidate slabs, 4 runs: from 1.9 min (at most 96 atoms, 1 face) to 11 min (at most 200 atoms, 9 faces) on 16 vCPUs (AMD EPYC), summing to 19 min.", "r²SCAN+U relaxation in a fixed cell, 13 runs (spin-polarised): from 4.0 min (40 atoms, 63 k-points, 5 steps) to 28 min (80 atoms, 9 k-points, cell with vacuum, 15 steps) on 16 vCPUs (Intel Xeon), summing to 2.5 h.", "r²SCAN+U relaxation in a fixed cell, 2 runs (spin-polarised): 10 min (40 atoms, 441 k-points, 6 steps) and 19 min (120 atoms, 25 k-points, cell with vacuum, 8 steps) on 32 vCPUs (Intel Xeon).", "r²SCAN+U single point, 19 runs (spin-polarised): from 72 s (40 atoms, 63 k-points) to 17 min (120 atoms, 16 k-points, cell with vacuum) on 16 vCPUs (Intel Xeon), summing to 1.9 h.", "r²SCAN+U single point, 2 runs (120 atoms, 49 k-points, spin-polarised, cell with vacuum): 9.0 to 38 min each on 32 vCPUs (Intel Xeon).", "r²SCAN+U single point with band energies, 5 runs (spin-polarised): from 43 s (40 atoms, 16 k-points, bands at 1 k-point) to 25 min (120 atoms, 16 k-points, bands at 20 k-points, cell with vacuum) on 16 vCPUs (Intel Xeon), summing to 62 min.", "HSE06 single point with band energies (40 atoms, 16 k-points, bands at 1 k-point, spin-polarised): 3.4 min on 32 vCPUs (Intel Xeon).", "HSE06 single point, with its SCF unconverged, 4 runs (80 atoms, spin-polarised, cell with vacuum): from 16 min to 43 min (both of those: 9 k-points) on 32 vCPUs (Intel Xeon), summing to 1.8 h.", "HSE06 single point, 2 runs (80 atoms, 4 k-points, spin-polarised, cell with vacuum): 3.8 to 3.9 h each on 32 vCPUs (Intel Xeon).", "HSE06 single point, unfinished, 2 runs (80 atoms, 9 k-points, spin-polarised, cell with vacuum): 6.3 to 8.3 h each on 32 vCPUs (Intel Xeon).", "Together these used 906 vCPU-hours.", "These runs were for 6 cuts of its faces together."]}}